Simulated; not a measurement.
{"formula": "ZnCoSi2O6", "space_group": "C2/c", "property": "refractive index and optical absorption", "method": {"name": "r²SCAN+U by independent particles, moved to HSE06's gap, without excitons, local fields, phonons or spin–orbit coupling", "program": "dft", "known_error": "We have no test on magnets, and in our tests on 54 other crystals with direct gaps over 1.2 eV, it missed the refractive index measured below the gap by 3% on average."}, "notes": ["In a magnet one shift for all transitions is crude, and those within an ion's own shell, which colour many such crystals, are missing. Its magnetic order, with its orbitals, has less symmetry than the given structure, and so adds to any difference between polarisations. Domains, or warmth, would average that part out.", "The onsets share the error of HSE06's gap. In our tests on 44 magnetic insulators of 3d metals, HSE06 missed the measured gap, mostly an edge of absorption, by 0.7 eV on average, and was usually too wide.", "The remaining notes are on the crystal's structure and ground state.", "In our tests on oxides, the gap in r²SCAN with a U missed measured ones by 0.5 eV on average, and was about as often too wide as too narrow.", "r²SCAN+U can choose the wrong magnetic order, or give one to a crystal that really has none."], "caution": "Some of these results are doubtful; see the notes after them.", "structure": {"cell": {"a": 9.753, "b": 9.132, "c": 5.304, "beta": 111.01}, "sites": [["Zn", "4e", 0, 0.2357, 0.25], ["Co", "4e", 0, 0.8981, 0.25], ["Si", "8f", 0.1961, 0.4154, 0.7298], ["O", "8f", 0.1201, 0.259, 0.6241], ["O", "8f", 0.1246, 0.084, 0.1514], ["O", "8f", 0.1427, 0.4732, 0.9709]], "relaxed_in": "r²SCAN+U (U = 2.3 eV on Co)", "starting_structure": "a calculated one from the Materials Project"}, "values": {"refractive_index_at_long_wavelengths": 1.73, "electronic_permittivity": 2.99, "refractive_index_at_589_nm": 1.75, "refractive_index_at_589_nm_by_polarisation": {"at 9° from a": 1.73, "along b": 1.74, "nearly perpendicular to the ab plane": 1.78}, "birefringence_at_long_wavelengths": 0.045, "birefringence_at_589_nm": 0.048, "abbe_number": 55, "onset_of_direct_absorption_at_1_per_μm_eV": 4.79, "onset_above_band_gap_eV": 0.2, "onset_of_direct_absorption_at_10_per_μm_eV": 6.45, "direct_absorption_at_589_nm_per_μm": 0, "efficiency_of_an_ideal_solar_cell_0.5_μm_thick_by_direct_absorption_percent": 0.0}, "ground_state": {"method": "r²SCAN+U", "program": "dft", "energy_above_hull_meV_per_atom": 12, "magnetic_order": "antiferromagnetic"}, "notes_on_the_results": {"notes": ["Every transition is moved up by 0.87 eV, which makes the least direct gap 4.59 eV, as in HSE06. That is also its band gap, to within 0.02 eV.", "The transition across r²SCAN+U's least direct gap is weak: its Kane energy 2|p|²/m is 0.02 eV, as a mean over polarisations. That is summed over the 2 transitions within about 0.03 eV of the lowest. The first transition at that point whose mean Kane energy is 1 eV or more lies 1.38 eV higher.", "Some polarisation reaches 1 per μm at 4.75 eV, but from 4.90 to 5.35 eV none does, and only at 5.40 eV do they all. The first polarisation lies at 16° from c and the last along b, 90° apart. In between, the strongest absorption falls back to 0.58 per μm, at 5.23 eV.", "A weaker band lies below the main absorption, and the onset at 1 per μm may be either's."]}, "run_times": {"this_property": ["HSE06 single point with band energies (40 atoms, 12 k-points, bands at 7 k-points, spin-polarised): 3.4 min on 16 vCPUs (AMD EPYC).", "r²SCAN+U single point with independent-particle optics (40 atoms, 80 k-points, 269 bands, k·p interpolation between the k-points, spin-polarised): 5.2 min on 16 vCPUs (AMD EPYC).", "r²SCAN+U single point with independent-particle optics (40 atoms, 80 k-points, 1 k-point for the optics, 83 empty bands, spin-polarised): 3.9 min on 16 vCPUs (AMD EPYC).", "Together these used 3.3 vCPU-hours."]}}